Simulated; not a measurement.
{"material": "amorphous SiO₂/largely crystalline HfO₂ with an oxide layer of 75% Sr and 25% B", "family": "dipole layers between amorphous silica and largely crystalline hafnia", "design": {"dopant": "B", "codopant": "Sr", "share": 75}, "added_cations_1e14_per_cm2": {"B": 1.81, "Sr": 5.44}, "method": "Learned potentials made this structure. NEP89 quenched the two films, and PET-MAD relaxed them, and then, with every mass set to 25 u, melted the middle of the stack at 5000 K, held it at 3200 K for 4.5 ps, cooled it to 1400 K in 9 ps and then to 100 K, and relaxed it. r²SCAN at 500 eV (PAW, Γ point, dipole correction) then relaxed it for up to 12 steps, towards 0.12 eV/Å. Atoms tagged 0 stayed where the potentials put them, and those tagged 2 moved as one body. The undoped stacks' and crystalline oxides' values were calculated beforehand in the DFT code, with the same PAW files. A threshold shift is the vacuum step of a blank, which is the same stack with a layer of HfO₂, less this stack's.", "check_against_measurements": "This method missed its check: for six elements, differences between mean shifts were 0.32 V off, where 0.25 was allowed and predicting no change gives 0.44. That supports a large change's direction, and not its size. The other quantities are unchecked. No measured shift was compared for B. Measured with Sr alone, in other stacks: the most negative of five caps of unknown dose (Kirsch et al., Applied Physics Letters, 2008), whose shifts were 0.25 to 0.6 V in size (Sivasubramani et al., VLSI Symposium 2007).", "limits": "There is no silicon channel, gate metal or fixed charge, and the layer was put at the interface by hand. The potentials have no explicit long-range electrostatics. PET-MAD's energies favour large dipoles more than r²SCAN's do, so it probably exaggerates differences between layers. The slab's free faces can set its gap. The melt's height is fixed by an assumed volume for each oxide, which the added thickness mostly repeats.", "note": "This is one small glass. Its step scatters from glass to glass by 0.6 to 1.2 V, depending on the layer, so only the mean of many is a prediction. A state's shares are as the DFT code divides it among the atoms, and another division would give other shares.", "zero_of_the_shifts": "The blank only adds HfO₂ to HfO₂, which should shift nothing, yet its vacuum step lies 0.26 ± 0.05 V from that of the stack with no layer, for an unknown cause. So the zero of these shifts is unsure by about that much, and those from the blank were mostly more negative than the measured ones.", "threshold_shift_of_all_cells_V": {"mean": -0.932, "standard_error": 0.089, "cells": 127, "mean_from_the_stack_with_no_layer": -0.661}, "r2SCAN": {"vacuum_step_hafnia_less_silica_eV": -2.025, "slab_gap_eV": 3.675, "highest_filled_state_shares": {"Si": 0.04, "O": 0.95, "Hf": 0.0, "Sr": 0.02, "B": 0.0}, "lowest_empty_state_shares": {"Si": 0.0, "O": 0.41, "Hf": 0.59, "Sr": 0.0, "B": 0.0}, "threshold_shift_V": 0.004, "largest_force_left_eV_per_angstrom": 0.471, "dopants": {"B": {"effective_coordination_number": 2.98, "oxygen_bond_angstrom": 1.373, "share_of_its_oxygens_on_Si": 0.5, "share_of_its_oxygens_on_Hf": 0.17}, "Sr": {"effective_coordination_number": 4.81, "oxygen_bond_angstrom": 2.523, "share_of_its_oxygens_on_Si": 0.57, "share_of_its_oxygens_on_Hf": 0.38}}, "Si_O_Si_bridges": 41, "oxygens_on_one_Si": 14, "O_O_bonds": 0}, "structure_from_the_learned_potentials": {"cell_angstrom": [10.5, 10.5, 29.0], "elements": "Si O O Si O O Si O O O O O O O O O O O Si Si O Si O O O O Si Si O O Si O O Si Si O Si O Si Si O O O O Si Si O O O O O O O Si Si O O O Si Si Si O O Si O O O Si O O O Si O Hf Hf O Hf O O O Hf O O Hf O O O O O O Hf Hf Hf O O O O Hf O Hf Hf O O Hf Hf O O Hf O Hf Hf O Hf O Hf O Hf O O O O O Hf O O Hf O O O Hf O O O O O O O O O O O Hf O Hf O O O Sr O B O O Sr Sr O O B Sr Sr O Sr", "tags": "11011001011100100110111101100100010001010000011110010010001101101000101011122212211221222112121122221112122112222112111122112212112121122122111211111111111111111", "positions_angstrom": [[6.384, 7.605, 11.748], [3.465, 6.685, 9.793], [6.627, 9.704, 5.42], [7.55, 6.044, 16.174], [8.674, 4.284, 12.454], [6.718, 4.893, 7.614], [4.509, 2.993, 8.327], [5.885, 2.895, 9.167], [7.6, 8.615, 7.712], [6.31, 6.504, 15.299], [6.217, 3.417, 12.503], [6.885, 7.712, 10.199], [5.556, 5.339, 5.276], [1.045, 4.351, 5.937], [3.738, 10.02, 9.985], [8.348, 3.036, 8.277], [1.243, 9.675, 5.551], [7.416, 4.615, 10.255], [10.193, 3.928, 12.113], [0.204, 8.68, 6.327], [6.736, 8.848, 12.687], [8.432, 1.001, 15.608], [2.92, 0.036, 12.291], [1.12, 9.601, 10.383], [4.457, 6.346, 7.396], [8.818, 2.143, 14.475], [3.412, 6.888, 11.37], [7.862, 9.688, 6.496], [9.864, 2.401, 6.24], [6.722, 6.084, 12.279], [4.021, 10.445, 8.436], [7.293, 3.114, 5.829], [2.915, 6.08, 5.303], [0.629, 2.18, 9.606], [3.371, 5.82, 8.459], [4.822, 3.277, 6.747], [7.117, 3.914, 8.857], [6.616, 10.293, 9.701], [1.555, 5.878, 6.193], [7.163, 4.555, 11.884], [3.652, 4.265, 8.876], [3.831, 10.454, 5.316], [1.917, 5.953, 7.774], [3.85, 1.557, 8.526], [6.113, 4.17, 6.275], [2.371, 0.036, 10.786], [4.714, 7.652, 11.867], [0.516, 5.31, 12.007], [7.062, 0.43, 15.058], [1.891, 1.73, 6.169], [5.171, 9.845, 7.455], [1.944, 1.562, 10.371], [8.015, 0.734, 6.985], [0.844, 2.901, 6.673], [1.626, 6.192, 12.763], [9.223, 9.119, 5.819], [2.683, 10.059, 7.601], [0.941, 3.118, 8.287], [10.42, 9.756, 9.29], [7.467, 9.004, 9.346], [2.395, 0.167, 6.114], [1.991, 7.541, 11.872], [1.557, 6.437, 14.316], [8.362, 2.306, 6.806], [10.301, 0.885, 9.061], [4.749, 7.971, 5.397], [0.517, 7.113, 5.935], [4.431, 6.442, 5.782], [9.036, 9.181, 9.852], [0.293, 8.938, 7.934], [10.382, 3.061, 10.759], [5.069, 9.499, 5.856], [7.702, 0.505, 19.583], [6.545, 2.152, 19.612], [9.258, 0.195, 18.191], [3.748, 9.074, 21.904], [4.866, 7.326, 22.193], [6.23, 0.323, 23.665], [10.368, 7.326, 20.052], [3.747, 5.58, 21.905], [4.863, 0.325, 22.19], [7.649, 7.326, 19.901], [5.173, 3.823, 20.016], [7.529, 9.068, 23.294], [3.748, 2.077, 21.903], [2.254, 7.079, 19.191], [8.998, 5.572, 21.905], [6.275, 2.069, 21.707], [8.673, 0.319, 23.716], [10.335, 3.387, 15.811], [8.991, 7.357, 18.306], [2.28, 9.073, 23.298], [0.94, 5.501, 19.619], [3.424, 3.827, 23.717], [10.048, 5.441, 18.139], [2.294, 4.02, 19.156], [8.673, 3.817, 23.714], [4.863, 3.828, 22.191], [8.678, 7.321, 23.722], [7.526, 2.068, 23.291], [3.855, 0.323, 18.575], [5.185, 9.208, 18.056], [2.66, 1.872, 17.937], [2.278, 2.075, 23.293], [3.897, 7.549, 18.049], [0.982, 3.825, 23.667], [9.0, 9.068, 21.904], [1.271, 9.025, 19.575], [10.369, 2.051, 18.133], [10.117, 7.32, 22.196], [10.113, 3.82, 22.191], [1.029, 9.064, 21.714], [7.528, 5.57, 23.294], [10.415, 0.225, 19.958], [6.578, 9.106, 19.582], [3.43, 7.327, 23.724], [1.238, 2.112, 19.573], [7.227, 6.201, 17.814], [5.182, 0.313, 20.111], [5.228, 1.975, 18.083], [6.276, 9.067, 21.71], [6.236, 7.321, 23.667], [3.978, 3.639, 18.052], [10.459, 3.743, 20.147], [6.232, 3.824, 23.665], [2.278, 5.576, 23.297], [2.421, 0.35, 19.984], [1.025, 2.069, 21.709], [7.638, 3.755, 19.061], [9.101, 3.654, 17.541], [6.276, 5.57, 21.709], [2.619, 9.295, 18.014], [1.026, 5.569, 21.711], [4.366, 0.856, 13.98], [8.861, 7.029, 16.224], [3.424, 0.326, 23.715], [8.997, 2.068, 21.901], [2.241, 10.434, 14.594], [0.986, 7.32, 23.672], [0.982, 0.325, 23.666], [7.923, 9.094, 18.03], [6.271, 5.679, 19.529], [5.113, 7.385, 19.98], [10.114, 0.319, 22.192], [4.674, 5.578, 18.136], [3.585, 7.557, 16.157], [8.099, 1.766, 17.072], [4.052, 5.738, 14.744], [10.464, 8.924, 18.03], [9.905, 2.977, 14.598], [0.228, 3.162, 13.486], [3.877, 3.677, 16.08], [5.89, 8.92, 14.981], [5.985, 2.635, 14.823], [3.158, 5.538, 12.337], [9.663, 0.066, 16.079], [3.174, 0.267, 13.665], [1.954, 2.121, 15.596], [1.174, 8.512, 15.644], [7.855, 4.43, 16.105], [5.822, 0.582, 11.695]]}, "structure_after_r2SCAN": {"cell_angstrom": [10.5, 10.5, 29.0], "elements": "Si O O Si O O Si O O O O O O O O O O O Si Si O Si O O O O Si Si O O Si O O Si Si O Si O Si Si O O O O Si Si O O O O O O O Si Si O O O Si Si Si O O Si O O O Si O O O Si O Hf Hf O Hf O O O Hf O O Hf O O O O O O Hf Hf Hf O O O O Hf O Hf Hf O O Hf Hf O O Hf O Hf Hf O Hf O Hf O Hf O O O O O Hf O O Hf O O O Hf O O O O O O O O O O O Hf O Hf O O O Sr O B O O Sr Sr O O B Sr Sr O Sr", "tags": "11011001011100100110111101100100010001010000011110010010001101101000101011122212211221222112121122221112122112222112111122112212112121122122111211111111111111111", "positions_angstrom": [[6.468, 7.63, 11.677], [3.411, 6.787, 9.732], [6.627, 9.704, 5.42], [8.375, 5.58, 15.94], [8.822, 4.343, 12.435], [6.718, 4.893, 7.614], [4.509, 2.993, 8.327], [5.878, 2.914, 9.183], [7.6, 8.615, 7.712], [7.149, 5.906, 15.0], [6.332, 3.56, 12.607], [6.952, 7.702, 10.138], [5.556, 5.339, 5.276], [1.045, 4.351, 5.937], [3.765, 10.011, 9.978], [8.348, 3.036, 8.277], [1.243, 9.675, 5.551], [7.463, 4.604, 10.256], [10.301, 3.841, 12.059], [0.204, 8.68, 6.327], [6.861, 8.839, 12.642], [8.841, 0.67, 15.616], [2.98, -0.053, 12.27], [1.16, 9.548, 10.398], [4.457, 6.346, 7.396], [9.137, 1.806, 14.45], [3.519, 6.876, 11.315], [7.862, 9.688, 6.496], [9.864, 2.401, 6.24], [6.802, 6.13, 12.251], [4.021, 10.445, 8.436], [7.293, 3.114, 5.829], [2.915, 6.08, 5.303], [0.653, 2.152, 9.577], [3.371, 5.82, 8.459], [4.822, 3.277, 6.747], [7.117, 3.914, 8.857], [6.673, 10.297, 9.67], [1.555, 5.878, 6.193], [7.303, 4.609, 11.886], [3.652, 4.265, 8.876], [3.831, 10.454, 5.316], [1.917, 5.953, 7.774], [3.85, 1.557, 8.526], [6.113, 4.17, 6.275], [2.396, 0.012, 10.787], [4.809, 7.686, 11.764], [0.772, 5.129, 12.034], [7.384, 0.166, 15.253], [1.891, 1.73, 6.169], [5.171, 9.845, 7.455], [1.947, 1.536, 10.394], [8.015, 0.734, 6.985], [0.844, 2.901, 6.673], [1.99, 5.852, 12.782], [9.223, 9.119, 5.819], [2.683, 10.059, 7.601], [0.941, 3.118, 8.287], [10.459, 9.731, 9.297], [7.522, 9.012, 9.32], [2.395, 0.167, 6.114], [2.161, 7.379, 12.106], [2.176, 5.838, 14.347], [8.362, 2.306, 6.806], [10.351, 0.848, 9.038], [4.749, 7.971, 5.397], [0.517, 7.113, 5.935], [4.431, 6.442, 5.782], [9.075, 9.175, 9.865], [0.293, 8.938, 7.934], [10.343, 3.043, 10.66], [5.069, 9.499, 5.856], [8.553, 0.042, 19.414], [7.414, 1.716, 19.245], [10.048, -0.224, 17.986], [4.623, 8.651, 21.6], [5.74, 6.902, 21.888], [7.105, -0.101, 23.361], [11.226, 6.925, 19.76], [4.621, 5.156, 21.6], [5.738, -0.099, 21.886], [8.516, 6.887, 19.65], [6.015, 3.358, 19.735], [8.404, 8.645, 22.989], [4.623, 1.653, 21.598], [3.077, 6.632, 18.834], [9.873, 5.148, 21.6], [7.149, 1.645, 21.402], [9.548, -0.105, 23.411], [10.943, 2.845, 15.614], [9.813, 6.954, 18.026], [3.155, 8.649, 22.993], [1.787, 5.103, 19.327], [4.299, 3.403, 23.412], [10.901, 5.07, 17.846], [3.119, 3.605, 18.933], [9.548, 3.394, 23.41], [5.738, 3.404, 21.886], [9.553, 6.897, 23.417], [8.4, 1.644, 22.987], [4.699, -0.1, 18.253], [6.037, 8.775, 17.732], [3.498, 1.48, 17.691], [3.152, 1.651, 22.988], [4.758, 7.112, 17.734], [1.856, 3.402, 23.362], [9.875, 8.645, 21.6], [2.122, 8.599, 19.261], [11.237, 1.578, 17.838], [10.992, 6.897, 21.892], [10.988, 3.396, 21.887], [1.904, 8.64, 21.409], [8.403, 5.146, 22.989], [11.287, -0.204, 19.688], [7.394, 8.658, 19.307], [4.304, 6.904, 23.419], [2.097, 1.667, 19.283], [7.998, 5.9, 17.54], [6.027, -0.104, 19.786], [6.043, 1.584, 17.763], [7.151, 8.643, 21.405], [7.111, 6.897, 23.362], [4.798, 3.256, 17.844], [11.251, 3.314, 19.795], [7.106, 3.4, 23.36], [3.152, 5.152, 22.992], [3.287, -0.09, 19.681], [1.899, 1.645, 21.404], [8.454, 3.45, 18.902], [9.977, 3.253, 17.456], [7.15, 5.147, 21.404], [3.473, 8.849, 17.723], [1.901, 5.145, 21.406], [4.469, 1.086, 13.746], [9.648, 6.622, 15.937], [4.299, -0.097, 23.411], [9.872, 1.644, 21.596], [2.779, 10.13, 14.63], [1.861, 6.896, 23.367], [1.857, -0.099, 23.362], [8.734, 8.67, 17.782], [7.139, 5.236, 19.257], [5.96, 7.001, 19.698], [10.989, -0.104, 21.887], [5.524, 5.164, 17.935], [4.556, 7.138, 15.832], [8.77, 1.408, 17.153], [4.838, 5.351, 14.244], [11.286, 8.526, 17.728], [10.292, 2.57, 14.463], [0.367, 2.894, 13.265], [4.594, 3.44, 15.905], [6.851, 8.359, 15.053], [6.5, 2.395, 14.718], [3.454, 5.378, 12.052], [10.079, -0.32, 15.879], [3.443, 0.178, 13.586], [2.668, 1.942, 15.442], [1.895, 8.074, 15.415], [8.7, 3.99, 16.05], [5.769, 0.494, 11.614]]}, "run_times": ["melt and quench of 2 cells with the learned potential PET-MAD, 64 runs (161 atoms): 2,542 to 6,473 s each on 4 vCPUs (AMD EPYC, Intel Xeon).", "r²SCAN relaxation, 127 runs (161 atoms): 115 to 875 s each on 16 vCPUs (AMD EPYC, Intel Xeon).", "HSE06 single point, 4 runs (161 atoms): 391 to 465 s each on 16 vCPUs (AMD EPYC)."]}